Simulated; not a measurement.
{"formula": "Dy3NiSi2", "space_group": "Pnma", "property": "magnetic ground state among collinear orders", "method": {"name": "r²SCAN", "program": "our DFT code", "known_error": "On metals with no moment on V to Ni or in an f shell in our tests, it told rightly whether a magnet has a net moment or is an antiferromagnet in 4 of 7, gave moments to 7 of 18 that have no magnetic order, and made weak magnets' moments several times too large. Its competing phases and elements may have used any of our builds. Put on one zero, their energies agreed within 0.13 meV per atom in nine of ten, but about one magnetic run in fifty ended in another state."}, "notes": ["The moments are spins alone, and a site's is that within a sphere whose radius is about 0.4 of its atom's shortest bond.", "A label such as Dy1 counts that element's sites, in the structure's order.", "The polarisation is averaged over about 0.1 eV.", "Dy is calculated as trivalent, with its 4f electrons held in the core, so their moment and levels are left out. Its PAW file is pslibrary's, regenerated with an added f projector that was set by agreement with VASP."], "caution": "Some of these results are doubtful; see the notes after them.", "values": {"magnetic_order_without_4f_moments": "ferromagnetic", "kind_of_order_is_decided_in_this_method": false, "net_moment_without_4f_moments_μB_per_formula_unit": 0.87, "magnetisation_without_4f_moments_T": 0.078, "site_moments_without_4f_moments_μB": {"Dy1": 0.06, "Dy2": 0.09, "Dy3": 0.08}, "spin_polarisation_at_fermi_level_percent_without_4f_moments": 11, "list_of_orders": [{"order": "parallel spins", "energy_meV_per_magnetic_atom": 0}, {"order": "no moments", "energy_meV_per_magnetic_atom": 16.2}]}, "structure": {"cell": {"a": 11.257, "b": 4.102, "c": 11.228}, "sites": [["Dy", "4c", 0.0595, 0.25, 0.1249], ["Dy", "4c", 0.2154, 0.25, 0.8032], ["Dy", "4c", 0.3822, 0.25, 0.0576], ["Ni", "4c", 0.1284, 0.25, 0.3651], ["Si", "4c", 0.3025, 0.25, 0.4934], ["Si", "4c", 0.4749, 0.25, 0.8136]], "relaxed_in": "r²SCAN", "starting_structure": "a calculated one from the Materials Project"}, "ground_state": {"method": "r²SCAN", "program": "our DFT code", "energy_above_hull_meV_per_atom": 0}, "notes_on_the_results": {"notes": ["By their coarse meshes of k-points, the list's energies can be several meV off.", "Its only moments lie outside the 4f shells of Dy. The real crystal's order would be set by the 4f moments, which are left out.", "The magnetic order is undecided, since a rougher run with opposed spins, which are slight within the atomic spheres, ended near or below parallel spins and wasn't followed up. The values are for the lowest of the other states. DFT often gives a metal weak moments, outside its 4f shells, that the real one lacks, so this one's may not be real. In the real crystal, ordered 4f spins can induce such weak moments, and set their order.", "No state is clearly lower than this one, of those found from nine collinear starts. The list's distances and energies, per Dy, are from rougher runs with fewer k-points, on the structure relaxed from parallel spins. With the two compared states relaxed and with the full k-points, the best other state lies 14.5 meV per Dy higher. Most of the moment lies outside the spheres of the atoms that count as magnetic, so these energies aren't couplings between those atoms' spins. One rougher run, whose opposed spins are slight within the atomic spheres, ended 0.9 meV per Dy below parallel spins, and isn't counted among the other states. So parallel spins may lead by less or not at all."]}}